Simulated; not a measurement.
{"formula": "Li2BeSiO4", "space_group": "Pc", "property": "piezoelectric response", "method": {"name": "r²SCAN, from the Berry phases and stresses of strained cells, the Born charges and the vibrations at Γ, at 0 K", "program": "dft", "known_error": "In our tests of r²SCAN on three crystals like wurtzite, d₃₃ was 2 to 20% from the measured one, and a soft crystal's coefficients, or those whose electrons' and atoms' parts largely cancel, can be much further off."}, "notes": ["The coefficients are the independent ones of one domain, in Voigt's notation, with x along a and y in the plane of a and b. e is for a held strain, and d for a free crystal. Both change sign in the inverted crystal.", "The remaining notes are on the crystal's structure and ground state.", "The gap in r²SCAN is typically 20 to 30% too narrow, by our tests."], "values": {"largest_longitudinal_e_C_per_m2": 0.75, "largest_longitudinal_d_pC_per_N": 4.3, "largest_shear_d_pC_per_N": 6.5, "size_of_hydrostatic_d_pC_per_N": 0.1, "largest_longitudinal_g_mV_m_per_N": 67.1, "largest_thickness_coupling_k2_percent": 4.0, "largest_shear_thickness_coupling_k2_percent": 5.7, "largest_clamped_film_e31f_C_per_m2": 0.64, "largest_harvesting_figure_GPa": 6.6, "e_C_per_m2": {"e11": 0.73, "e12": -0.31, "e13": -0.43, "e15": 0.14, "e24": -0.14, "e26": -0.25, "e31": 0.11, "e32": -0.11, "e33": 0.0, "e35": -0.21}, "d_pC_per_N": {"d11": 4.2, "d12": -1.0, "d13": -3.0, "d15": 1.6, "d24": -1.6, "d26": -4.0, "d31": 0.6, "d32": -0.7, "d33": 0.1, "d35": -2.3}, "elastic_constants_GPa": {"C11": 231, "C12": 45.2, "C13": 60.8, "C22": 228, "C23": 87.0, "C33": 198, "C44": 94.7, "C55": 90.6, "C66": 63.7, "C15": -0.9, "C25": -0.7, "C35": 1.2, "C46": -1.6}}, "structure": {"cell": {"a": 4.691, "b": 4.933, "c": 7.675, "beta": 127.68}, "sites": [["Li", "2a", 0, 0.1649, 0], ["Li", "2a", 0.2525, 0.3243, 0.7523], ["Be", "2a", 0.5118, 0.1792, 0.5012], ["Si", "2a", 0.7609, 0.3209, 0.2501], ["O", "2a", 0.1371, 0.3006, 0.2805], ["O", "2a", 0.4536, 0.1423, 0.0341], ["O", "2a", 0.6398, 0.361, 0.7197], ["O", "2a", 0.8272, 0.1995, 0.4697]], "relaxed_in": "r²SCAN", "starting_structure": "a calculated one from the Materials Project"}, "ground_state": {"method": "r²SCAN", "program": "dft", "energy_above_hull_meV_per_atom": 0, "magnetic_order": "none"}, "notes_on_the_results": {"notes": ["The longitudinal e is largest in size along (x, y, z) = (1.00, 0.00, 0.10), at +0.75 C/m². Of that, −0.33 comes from the electrons with the atoms held, and +1.08 from the atoms' shifts.", "A plate's most nearly longitudinal thickness vibration has a coupling k² of up to 4.0%, with the plate's normal along (x, y, z) = (0.99, 0.00, 0.10). Along it, the static permittivity with the cell held is 6.6, and the stiffness against stretching is 231 GPa. A shear thickness vibration's k² is up to 5.7%, with the normal along (x, y, z) = (−0.87, 0.00, 0.50). Its motion is along (x, y, z) = (0.48, 0.00, 0.88), with an e of 0.52 C/m² in size and a stiffness at zero field of 79.5 GPa. The static permittivity along that normal is 6.4.", "In a film that its substrate holds in the plane, the transverse coefficient e₃₁,f, which is the charge on its faces for a stretch in the plane, is up to 0.64 C/m² in size, with the film's normal along (x, y, z) = (1.00, 0.00, 0.08). With that normal, e₃₁,f is −0.64 C/m² for a stretch along (x, y, z) = (−0.08, 0.00, 1.00), against −0.46 for one across that. Of the −0.64, +0.29 comes from the electrons with the atoms held, and −0.93 from the atoms' shifts. The harvesting figure e₃₁,f²/ε is up to 6.6 GPa, with the normal along (x, y, z) = (1.00, 0.00, 0.09), where the film's relative permittivity is 6.9.", "In size, the largest longitudinal d is 4.3 pC/N, along (x, y, z) = (1.00, 0.00, 0.09). The largest voltage coefficient g of a plate with electrodes on its faces, which is d over the free crystal's permittivity, both along its normal, is 67.1 mV m/N, along (x, y, z) = (0.99, 0.00, 0.10). The largest shear coefficient of any cut is 6.5 pC/N in size, with the field along (x, y, z) = (−0.88, 0.00, 0.48), and the shear in a plane that contains the field. The hydrostatic coefficient, which is the polarisation that an equal pressure on all sides gives, is 0.1 pC/N in size."]}, "run_times": {"this_property": ["r²SCAN DFPT Γ-point phonons, permittivity and Born charges with their ground state (16 atoms, 72 k-points, further k-points of its own for the field's response): 86 s on 4 vCPUs (AMD EPYC).", "r²SCAN single point with Berry-phase polarisation, 9 runs (16 atoms, 120 k-points): 14 to 43 s each on 4 vCPUs, summing to 3.9 min.", "Together these used 21 vCPU-minutes."]}}